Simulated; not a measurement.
{"formula": "HfZr3O8", "space_group": "P-1", "property": "surface energy and band edges", "of": {"face": "(1 0 2)", "termination": "4 O, with 2 O at 0.13 Å beneath it as cut"}, "method": {"name": "r²SCAN on a slab, with HSE06 for the band edges that are marked so", "program": "dft", "known_error": "In our tests on ten faces, ionisation energies were on average 0.4 eV off in HSE06 and 0.8 in r²SCAN, and up to 1.1 and 1.7 too low (MgO), and seven faces' affinities 0.3 and 0.4 eV off on average, and up to 0.9 and 1.2; the surface energy is untested."}, "notes": ["The band edges are the crystal's own, and leave out the face's states in the gap.", "The cut breaks 12.9 Zr–O (2.07 to 2.27 Å) and 2.6 Hf–O (2.06 Å) bonds per nm², for the two new faces together.", "The slab is bare and stoichiometric. A learned potential (PET-OMat) chose its cut and starting positions, from which r²SCAN relaxed it, with its middle held. A reconstruction may have been missed.", "The values leave out spin–orbit coupling.", "The remaining notes are on the crystal's structure and ground state.", "The gap in r²SCAN is typically 20 to 30% too narrow, by our tests."], "structure": {"cell": {"a": 5.144, "b": 5.322, "c": 10.43, "alpha": 89.94, "beta": 89.92, "gamma": 80.59}, "sites": [["Hf", "2i", 0.2236, 0.2091, 0.2291], ["Zr", "2i", 0.2233, 0.2091, 0.7292], ["Zr", "2i", 0.2245, 0.7098, 0.021], ["Zr", "2i", 0.224, 0.7095, 0.5214], ["O", "2i", 0.0488, 0.9766, 0.8782], ["O", "2i", 0.0497, 0.4786, 0.8709], ["O", "2i", 0.052, 0.9795, 0.3781], ["O", "2i", 0.0527, 0.4774, 0.3706], ["O", "2i", 0.4295, 0.3435, 0.583], ["O", "2i", 0.4305, 0.3447, 0.0842], ["O", "2i", 0.4308, 0.8467, 0.1667], ["O", "2i", 0.4322, 0.8427, 0.6669]], "relaxed_in": "r²SCAN", "starting_structure": "an ordered model of a disordered alloy, made by putting other elements into a structure from the Materials Project or the Crystallography Open Database and relaxing it with the learned potential PET-OMat", "slab": {"atoms": 120, "thickness_A": 18.2, "surface_cell": {"a": 5.32, "b": 14.64, "gamma": 96.6}}}, "values": {"surface_energy_J_per_m2": 1.51, "ionisation_energy_eV": 6.22, "electron_affinity_eV": 1.99, "ionisation_energy_hse06_eV": 6.89, "electron_affinity_hse06_eV": 1.61, "gap_at_face_eV": 4.03, "filled_surface_states_above_valence_top_eV": 0.2, "tensile_surface_stress_averaged_over_directions_N_per_m": 0.2, "outer_atoms_move_out_from_slab_middle_A": {"O": -0.08}}, "ground_state": {"method": "r²SCAN", "program": "dft", "energy_above_hull_meV_per_atom": 0, "magnetic_order": "none"}, "run_times": {"this_property": ["The learned potential PET-OMat, first guess at the structure, which DFT may not use (24 atoms): 11 s on 4 vCPUs (AMD EPYC).", "The learned potential PET-OMat, screening and relaxations of candidate slabs, 4 runs: from 62 s (at most 128 atoms, 1 face) to 5.5 min (at most 128 atoms, 19 faces) on 16 vCPUs (AMD EPYC), summing to 11 min.", "r²SCAN relaxation in a fixed cell, 6 runs (cell with vacuum): from 52 s (72 atoms, 8 k-points, 7 steps) to 2.0 min (120 atoms, 8 k-points, 8 steps) on 16 vCPUs, summing to 7.9 min.", "r²SCAN single point, 12 runs: from 6 s (24 atoms, 56 k-points) to 67 s (120 atoms, 8 k-points, cell with vacuum) on 16 vCPUs, summing to 5.7 min.", "r²SCAN single point with band energies, 3 runs (cell with vacuum): from 2.4 min (144 atoms, 6 k-points, bands at 17 k-points) to 2.5 min (120 atoms, 8 k-points, bands at 22 k-points) on 16 vCPUs (AMD EPYC), summing to 7.2 min.", "r²SCAN single point with band energies, 2 runs (24 atoms, bands at 1 k-point): 7 s (18 k-points) and 8 s (24 k-points) on 4 vCPUs (AMD EPYC).", "HSE06 single point with band energies (24 atoms, 18 k-points, bands at 2 k-points): 22 s on 16 vCPUs (AMD EPYC).", "HSE06 single point (96 atoms, 2 k-points, cell with vacuum): 18 min on 32 vCPUs (AMD EPYC).", "HSE06 single point, 2 runs (72 atoms, 3 k-points, cell with vacuum): 51 to 56 min each on 16 vCPUs (AMD EPYC).", "Together these used 47 vCPU-hours.", "These runs were for 3 cuts of its faces together."]}}